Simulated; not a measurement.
{"formula": "Nb2Mo8Ga", "space_group": "C2/m", "property": "plasma frequency and Fermi velocity", "method": {"name": "r²SCAN", "program": "The DFT code and BoltzTraP2 26.3.1", "known_error": "In our tests on 28 metals, its plasma frequencies missed the measured ones by 13% in the median and were mostly too high, most of all in the magnets Fe and FeSn, at 1.7 and 2.6 times the measured."}, "notes": ["BoltzTraP2 interpolated the bands from 7352 irreducible k-points. The sums over the Fermi surface are at 300 K, without spin–orbit coupling. The plasma frequency is Drude's, unscreened. All electrons are taken to have one mean free path λ, which isn't calculated. Correlations that make electrons heavier are left out."], "structure": {"cell": {"a": 16.092, "b": 3.19, "c": 7.075, "beta": 105.15}, "sites": [["Nb", "4i", 0.2746, 0, 0.358], ["Mo", "4i", 0.0884, 0, 0.4434], ["Mo", "4i", 0.1761, 0, 0.9103], ["Mo", "4i", 0.3618, 0, 0.82], ["Mo", "4i", 0.4554, 0, 0.2786], ["Ga", "2a", 0, 0, 0]], "relaxed_in": "r²SCAN", "starting_structure": "a calculated one from the Alexandria database"}, "values": {"plasma_frequency_eV": 3.63, "rms_fermi_velocity_1e5_m_per_s": 3.55, "resistivity_times_mean_free_path_1e-16_ohm_m2": 14.6, "lowest_plasma_frequency_eV": 3.06, "highest_plasma_frequency_eV": 4.35, "resistivity_times_mean_free_path_along_best_axis_1e-16_ohm_m2": 11.3, "resistivity_times_mean_free_path_along_worst_axis_1e-16_ohm_m2": 18.9}, "ground_state": {"method": "r²SCAN", "program": "dft", "energy_above_hull_meV_per_atom": 96, "magnetic_order": "none"}, "notes_on_the_results": {"notes": ["The plasma frequency is 4.35 eV along b, 3.34 at 21° from c and 3.06 at 11° from [101], with a root mean square of 3.63. On their own k-mesh, these sums have 0.64 states per eV and atom at the Fermi level.", "The resistivity times λ is 11.3 × 10⁻¹⁶ Ω m² along b, 15.5 at 25° from c and 18.9 at 14° from [101], with a harmonic mean of 14.6."]}, "run_times": {"this_property": ["r²SCAN single point with band energies, 16 runs (11 atoms, 288 k-points): from 10 s (bands at 128 k-points) to 88 s (bands at 1,226 k-points) on 16 vCPUs, summing to 8.7 min.", "BoltzTraP2, band interpolation and Boltzmann transport, 4 runs (11 atoms, 9 bands): from 4 s (128 irreducible k-points) to 67 s (2,806 irreducible k-points) on 4 vCPUs (AMD EPYC), summing to 84 s.", "BoltzTraP2, band interpolation and Boltzmann transport (11 atoms, 9 bands, 7,352 irreducible k-points): 2.8 min on 32 vCPUs (AMD EPYC).", "Together these used 3.9 vCPU-hours."]}}